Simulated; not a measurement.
{"property": "XPS core-level shifts at a defect", "host": "zinc-blende InP", "formula": "InP", "space_group": "F-43m", "defect": "N on a site of P next to P on a site of In", "symbol": "N_P–P_In(0)", "charge": 0, "series": ["Core-level shifts of N in zinc-blende InP", "Core-level shifts of the host's atoms around a guest on a site of P next to P on a site of In in zinc-blende InP"], "method": "Every value is calculated by DFT, and not measured, in the plane-wave PAW program VASP 6.6.1. The cell has 216 sites, on a lattice from r²SCAN in our DFT code, with one mean-value k-point, a cutoff of 410 eV and the PAW files In, N and P_GW. The In that gets a hole has In_d instead, whose d shell is in the valence, both with the hole and without, but not in the relaxation or the table of atoms. The start is the lowest state of this charge in an earlier search of many sites, shapes and spins, in r²SCAN and HSE06. Its relaxation is in the meta-GGA r²SCAN, as a closed shell. That state's bonds, charges and core levels are used to choose at most three atoms, within 5.5 Å of the defect. On that structure, r²SCAN, the screened hybrid HSE06 and the GGA PBEsol give each one's binding energy as the difference of two total energies (ΔSCF), without and with a whole core hole. Its electron leaves the cell, the valence electrons relax, and the atoms and the other core electrons are held. The hole has no spin, and there is no spin–orbit coupling. Such an energy holds a constant of the PAW file, so only its shift is given, from a reference in the same supercell. Our own code aligns each cell with the perfect one by its far atoms' core levels, and takes out the potential of a charged defect's images, as Kumagai and Oba's point charges (Phys. Rev. B 89, 195205) in the crystal's calculated static permittivity. Bader charges are from critic2, with the smooth valence density summed in the whole density's basins, so they can differ from all-electron ones. The warm-ups start from neutral atoms' density, which in a charged cell draws a harmless warning from VASP's mixer (BRMIX).", "definitions": "A positive shift is to a higher binding energy. It's that between two peaks of one sample, with one Fermi level, in the limit of few defects. A defect that moves the Fermi level also moves all the peaks together, which isn't counted. A charged defect's own potential is counted, with no screening by free carriers or by a nearby defect of the other sign. The initial-state part is from the Kohn–Sham core level in the ground state, and the screening part is the rest, which is negative where the electrons screen the hole better than at the reference. The final state is the one that an SCF with a closed shell reached, and there are no satellites, widths or intensities. Few atoms lie beside a dilute defect, so a shift doesn't show that its peak could be seen. A small v is a vacancy.", "lab_check": "This method missed its lab check, whose mark was a mean miss of 25%. On 36 shifts of a host's atom with one or two known bonds changed, r²SCAN's mean miss was 0.63 eV, or 56% of the measured shifts' mean size (59% in HSE06 and 52% in PBEsol). Of the 34 that were measured at 0.3 eV or more, it gave 33 the right sign and 1 almost no shift, but it gave the smaller shift of Si–H in silicon the wrong sign. All are lines of O, C, Si, Ge or As, so no metal's line was checked, and none was measured at a lone defect in a bulk crystal. They are of the same bond at a surface, at an interface or in a film, where its strain, screening and charge differ. Our shift was too large in 13 of the 14 where our defect was charged (mostly O–H), and too small in 15 of the 22 where it was neutral. On 6 shifts between two forms of a guest, mostly in heavily doped or implanted samples, r²SCAN's mean miss was 2.55 eV (89%), with every sign right. Most of that miss is from two shifts in SiO₂ between forms of opposite charge, which it made about 2.5 times too large.", "known_error": "In our tests in r²SCAN, a cell about twice as large moved 35 shifts at 16 charged defects by a mean 0.02 eV (1.5% of their mean size) and at most 0.08, and 12 shifts at 6 neutral ones by a mean 0.04 eV (6%) and at most 0.15, at a deep defect in silicon. A cutoff of 600 eV with harder PAW files for the light elements moved 20 shifts by a mean 0.01 eV (0.7%). Like atoms' core levels in the perfect cells differ by up to 0.04 eV, and mostly by under 0.01, so a shift of under 0.1 eV means little. Searching 61 defects again, with three times the random moves, found a lower state at 7 of their 183 stable charges (4%).", "notes": ["With one k-point, atoms that should be alike beside a deep defect in silicon can differ in their places and shifts, and the most shifted of them is the one given. This host's narrow gap probably gives it the same error.", "In our tests on a few gas molecules, the frozen core of this PAW file for P made P 2p shifts about 8% larger than all-electron ΔSCF's in PySCF."], "lines": [{"line": "N 1s", "atom": "N2", "which": "the defect's own N", "neighbours_in_r²SCAN": "3 In at 2.12 Å", "Bader_charge_in_r²SCAN_e": -1.23, "against": "the line of N_P(0) in the same crystal", "shift_eV": {"r²SCAN": -1.3, "HSE06": -1.38, "PBEsol": -1.19}, "agreement_between_methods": "The three methods agree on the sign. They span 0.19 eV, or 15% of their mean size.", "parts_in_r²SCAN_eV": {"initial_state": -1.37, "screening": 0.07}, "alignment_and_images_included_in_r²SCAN_eV": -0.01, "reference_sites_in_r²SCAN": [{"neighbours": "4 In at 2.25 Å", "Bader_charge_e": -1.27}]}, {"line": "P 2p", "atom": "P1", "which": "part of the defect itself, on no site of P's own or sharing one", "neighbours_in_r²SCAN": "3 P at 2.26 Å", "Bader_charge_in_r²SCAN_e": 0.12, "against": "the line of P in the perfect crystal", "shift_eV": {"r²SCAN": 1.79, "HSE06": 1.78, "PBEsol": 1.59}, "agreement_between_methods": "The three methods agree on the sign. They span 0.20 eV, or 12% of their mean size.", "parts_in_r²SCAN_eV": {"initial_state": 1.52, "screening": 0.27}, "alignment_and_images_included_in_r²SCAN_eV": -0.04, "reference_sites_in_r²SCAN": [{"neighbours": "4 In at 2.56 Å", "Bader_charge_e": -0.82}]}, {"line": "In 3d", "atom": "In5", "which": "the In whose bonds the defect changes most, or one of several such, which is on or near a site of its own, 2.1 Å from the nearest part of the defect", "neighbours_in_r²SCAN": "1 N at 2.12 Å and 3 P at 2.58 to 2.61 Å", "Bader_charge_in_r²SCAN_e": 1.0, "against": "the line of In in the perfect crystal", "shift_eV": {"r²SCAN": -0.32, "HSE06": -0.33, "PBEsol": -0.28}, "agreement_between_methods": "The three methods agree on the sign. They span 0.05 eV, or 16% of their mean size.", "parts_in_r²SCAN_eV": {"initial_state": -0.42, "screening": 0.1}, "alignment_and_images_included_in_r²SCAN_eV": -0.04, "reference_sites_in_r²SCAN": [{"neighbours": "4 P at 2.56 Å", "Bader_charge_e": 0.82}]}], "structure_in_r²SCAN": {"shape": "One P lies on a 4-fold site of In, with 3 P at 2.26 Å. One N lies 0.46 Å from a 4-fold site of P, with 3 In at 2.12 Å. Those two atoms are 3.08 Å apart.", "largest_force_eV_per_Å": 0.03, "triplet_above_the_closed_shell_at_this_structure_and_k_point_eV": 1.34, "nearest_and_most_shifted_atoms": {"columns": "atom, x, y and z (Å from the defect's middle), Bader charge (e), and initial-state shift (eV; In 3d, N 1s and P 2p) from its own site in the perfect crystal, or for one of the defect's own atoms from its reference. The initial-state shifts of In are rough here, with the d shell frozen, which has moved them by up to 0.6 eV, or more than their size", "rows": ["P1 0.893 0.886 -0.886 +0.12 +1.52", "N2 -0.892 -0.886 0.886 -1.23 -1.37", "In3 -1.995 -1.993 -0.550 +1.00 -0.35", "In4 -1.994 0.551 1.993 +1.00 -0.35", "In5 0.548 -1.988 1.989 +1.00 -0.34", "P6 2.233 2.236 0.333 -0.60 +0.66", "P7 2.234 -0.332 -2.236 -0.60 +0.66", "P8 -0.333 2.229 -2.229 -0.60 +0.66", "P9 -3.606 -0.655 3.604 -0.83 -0.21", "P10 -3.606 -3.604 0.655 -0.83 -0.21", "P11 -0.655 -3.603 3.603 -0.83 -0.22", "In12 3.703 -2.007 -0.820 +0.82 +0.20", "In13 3.703 0.821 2.008 +0.82 +0.20", "In14 0.817 -2.006 -3.705 +0.82 +0.21", "In15 0.816 3.706 2.007 +0.82 +0.21", "In16 -2.009 0.818 -3.702 +0.82 +0.21"]}, "references": {"N_P(0)": "One N lies on a 4-fold site of P, with 4 In at 2.25 Å."}, "primitive_cell_Å": ["2.9534 -2.9534 0.0000", "-2.9534 0.0000 -2.9533", "2.9534 2.9534 0.0000"], "supercell_matrix": [[-3, -6, -3], [-3, 0, 3], [-3, 0, -3]], "nearest_image_Å": 17.7}, "run_times": ["r²SCAN relaxation in VASP, with core levels and a triplet's single point, 2 runs (216 atoms): 1,974 to 5,319 s each on 16 vCPUs (AMD EPYC).", "r²SCAN relaxation of the perfect cell in VASP, with core levels (216 atoms): 463 s on 16 vCPUs (Intel Xeon).", "r²SCAN single point in VASP, and its Bader charges in critic2, 3 runs (216 atoms): 436 to 864 s each on 16 vCPUs (AMD EPYC, Intel Xeon).", "r²SCAN single points without a core hole and with each, in VASP, from a semilocal warm-up, 5 runs (216 atoms): 1,508 to 2,137 s each on 16 vCPUs (AMD EPYC, Intel Xeon).", "HSE06 single point without a core hole, in VASP, from a semilocal warm-up, 5 runs (216 atoms): 1,694 to 3,134 s each on 16 vCPUs (AMD EPYC, Intel Xeon).", "HSE06 single point with a core hole, in VASP, from a semilocal warm-up, 6 runs (216 atoms): 1,970 to 2,986 s each on 16 vCPUs (AMD EPYC, Intel Xeon).", "PBEsol single points without a core hole and with each, in VASP, from a semilocal warm-up, 5 runs (216 atoms): 555 to 897 s each on 16 vCPUs (AMD EPYC).", "PBEsol single point without a core hole, in VASP, from a semilocal warm-up (216 atoms): 196 s on 16 vCPUs (Intel Xeon)."]}